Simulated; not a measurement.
{"material": "amorphous Ti₁O₁.₂₂N₀.₅₂ on 4H-SiC", "family": "amorphous insulators on GaN and silicon carbide", "design": {"channel": "4H-SiC", "host": "Ti", "guest": null, "share": 0.1, "nitrogen": 0.3}, "what": "one cell of amorphous Ti₁O₁.₂₂N₀.₅₂", "formula": "Ti39N20O48", "method": "Quenched from the melt with the learned potential PET-MAD, which also gave the vibrations, and relaxed with its cell in r²SCAN (our DFT code). The gap with vibrations is from one snapshot, so its difference from the gap at rest is noisy. A gap is at Γ. It passes over one filled level for every 20 anions, and up to as many empty ones that are spread over fewer than ten atoms. Our DFT code is version 0.2.0, and VASP is version 6.6.1, in our patched build r10. PET-MAD gives forces in two ways, as the gradient of its energy and by a quicker direct prediction, which needn't agree with it. This cell was quenched with the gradient, and the glasses in the method's own check against measurements with the direct forces. The optical permittivity is from r²SCAN in VASP.", "check_against_measurements": {"summary": "Barriers for holes were compared with 18 photoemission values from three groups, mostly of simple oxides on GaN. A change of insulator within one group's values was 0.63 eV off, against 1.03 eV for predicting no change, but among the metal oxides alone it was hardly better than predicting no change. Barriers for electrons failed the same check (1.6 eV off, no better than no change), and oxynitrides, the interface's own dipole and the other properties are unchecked.", "properties": {"barrier for holes": {"bar": "missed, with an error in a change of 0.63 eV, where 0.5 was allowed and predicting no change gives 1.03", "least_change_taken_as_resolved": "0.65 eV"}}, "failed": {"barrier for electrons": "an error in a change of 1.63 eV, against a bar of 0.50 and 1.60 for predicting no change"}}, "known_limit": "Against 12 measured cases on GaN and SiC, ten of this method's conduction edges were within about 0.8 eV, as often high as low. MgO's was about 3 eV too low, and that of an oxide of Al and Ti 1.5 eV too high. So a change in the barrier for electrons between insulators was no better than predicting none.", "caveats": ["By our own rule, a cell is partly crystallised if its cations' strongest Bragg peak is over half a perfect crystal's. Glassy ones have 0.15 to 0.4 of it, and some lie between.", "The hybrid's gaps of these glasses can miss those of real films by about 2 eV either way. Silica's is 9.9 eV against a measured 8.9 (Afanas'ev and Stesmans, 2000), and MgO's barriers on GaN are 2.3 eV for holes and 0.1 for electrons, against a measured 1.2 and 2.8 (Supardan and colleagues, 2019)."], "quench_ps": 14.1, "partly_crystallised": false, "density_g_cm3": 3.653, "optical_permittivity_zz": 6.241, "gap_ev": {"r2scan": 2.405, "hse06": 3.346, "dielectric_dependent_pbe0": 3.363, "dielectric_dependent_pbe0_with_vibrations": 3.357}, "cations": {"Ti": {"anions_around": 5.256, "median_bond_angstrom": 1.949}}, "largest_force_left_ev_angstrom": 0.019, "structure_from_learned_potential": {"lattice_angstrom": [[10.987, 0.0, 0.0], [0.0, 10.987, 0.0], [0.0, 0.0, 10.987]], "sites_fractional": [["Ti", 0.938, 0.9861, 0.2792], ["Ti", 0.5881, 0.5684, 0.4341], ["Ti", 0.1467, 0.8145, 0.1611], ["O", 0.4377, 0.991, 0.3743], ["Ti", 0.3941, 0.4863, 0.1324], ["O", 0.2241, 0.6888, 0.6057], ["Ti", 0.2753, 0.4337, 0.434], ["Ti", 0.5834, 0.2609, 0.1947], ["O", 0.3235, 0.4676, 0.9921], ["N", 0.2666, 0.2723, 0.4676], ["O", 0.6222, 0.1309, 0.0985], ["Ti", 0.6488, 0.4322, 0.9659], ["Ti", 0.8097, 0.4344, 0.544], ["O", 0.8955, 0.6095, 0.878], ["O", 0.0583, 0.9644, 0.1178], ["N", 0.2999, 0.7831, 0.4099], ["O", 0.0719, 0.8933, 0.3347], ["N", 0.3765, 0.1021, 0.5848], ["Ti", 0.1427, 0.8133, 0.4726], ["Ti", 0.5385, 0.1029, 0.6722], ["Ti", 0.3845, 0.0451, 0.9281], ["Ti", 0.308, 0.9573, 0.6475], ["O", 0.6233, 0.4182, 0.5297], ["O", 0.0596, 0.5167, 0.0553], ["Ti", 0.8059, 0.9124, 0.7219], ["N", 0.1456, 0.9331, 0.5918], ["O", 0.2476, 0.1229, 0.2743], ["Ti", 0.1502, 0.1183, 0.143], ["Ti", 0.8569, 0.7218, 0.4621], ["O", 0.2604, 0.0608, 0.0404], ["N", 0.5415, 0.0493, 0.8316], ["Ti", 0.381, 0.7006, 0.5309], ["N", 0.6428, 0.8102, 0.7788], ["N", 0.9467, 0.4097, 0.2455], ["O", 0.4289, 0.646, 0.1299], ["O", 0.5503, 0.6278, 0.6356], ["Ti", 0.272, 0.2525, 0.6408], ["O", 0.095, 0.5724, 0.7873], ["Ti", 0.7759, 0.4946, 0.2396], ["Ti", 0.5537, 0.6518, 0.7994], ["O", 0.726, 0.3141, 0.2663], ["O", 0.8352, 0.8414, 0.3444], ["O", 0.0914, 0.673, 0.2385], ["N", 0.7627, 0.4435, 0.7176], ["Ti", 0.9497, 0.3608, 0.0555], ["Ti", 0.3604, 0.1443, 0.3924], ["O", 0.1018, 0.2566, 0.0525], ["N", 0.8927, 0.0398, 0.6385], ["N", 0.7949, 0.4689, 0.0603], ["O", 0.0053, 0.1425, 0.2653], ["Ti", 0.9207, 0.4751, 0.7779], ["O", 0.6578, 0.6038, 0.9319], ["O", 0.4157, 0.6946, 0.8721], ["O", 0.8158, 0.0814, 0.3713], ["N", 0.9689, 0.3437, 0.8737], ["O", 0.8561, 0.2181, 0.0634], ["O", 0.4116, 0.213, 0.9572], ["N", 0.5355, 0.3878, 0.0857], ["O", 0.2374, 0.3213, 0.8214], ["O", 0.7879, 0.7822, 0.5982], ["Ti", 0.8773, 0.2489, 0.3246], ["O", 0.4123, 0.5347, 0.4547], ["O", 0.9545, 0.7659, 0.0202], ["Ti", 0.0505, 0.0222, 0.711], ["Ti", 0.7327, 0.1515, 0.9754], ["Ti", 0.6082, 0.3719, 0.6892], ["N", 0.7842, 0.5674, 0.4269], ["O", 0.9523, 0.8708, 0.7997], ["O", 0.5848, 0.8663, 0.223], ["O", 0.4456, 0.2836, 0.7147], ["O", 0.8383, 0.9605, 0.1413], ["O", 0.3082, 0.844, 0.1826], ["Ti", 0.8001, 0.6526, 0.0135], ["Ti", 0.3637, 0.7562, 0.0217], ["Ti", 0.0964, 0.5107, 0.249], ["Ti", 0.7352, 0.8313, 0.1952], ["O", 0.4572, 0.9008, 0.9944], ["N", 0.4309, 0.8411, 0.632], ["O", 0.7941, 0.6622, 0.1897], ["O", 0.9665, 0.4793, 0.6122], ["N", 0.1924, 0.7456, 0.0053], ["N", 0.78, 0.9978, 0.8968], ["O", 0.6027, 0.5195, 0.2793], ["O", 0.4759, 0.2389, 0.3148], ["N", 0.5449, 0.7421, 0.4339], ["Ti", 0.3901, 0.3496, 0.8799], ["Ti", 0.5935, 0.8235, 0.5923], ["Ti", 0.1223, 0.5594, 0.6187], ["Ti", 0.0666, 0.6417, 0.9457], ["N", 0.6556, 0.9911, 0.5911], ["O", 0.0307, 0.0658, 0.8918], ["O", 0.678, 0.2831, 0.8905], ["O", 0.1235, 0.5059, 0.4197], ["N", 0.1208, 0.1751, 0.6946], ["O", 0.0132, 0.7017, 0.5107], ["Ti", 0.4389, 0.8453, 0.3148], ["Ti", 0.6169, 0.9099, 0.9096], ["N", 0.8573, 0.2815, 0.4856], ["O", 0.5266, 0.4618, 0.8272], ["Ti", 0.9367, 0.9382, 0.9651], ["O", 0.2395, 0.4429, 0.6134], ["Ti", 0.7781, 0.1141, 0.541], ["Ti", 0.0952, 0.233, 0.8644], ["O", 0.264, 0.4509, 0.2461], ["O", 0.7086, 0.8012, 0.0271], ["O", 0.6668, 0.2154, 0.643], ["O", 0.2806, 0.998, 0.8077]]}, "structure_after_r2scan": {"lattice_angstrom": [[10.987, 0.131, -0.043], [0.131, 11.108, 0.065], [-0.043, 0.065, 10.86]], "sites_fractional": [["Ti", 0.9331, 0.9845, 0.2807], ["Ti", 0.5891, 0.5715, 0.4342], ["Ti", 0.1456, 0.8114, 0.1596], ["O", 0.4477, 0.9934, 0.3771], ["Ti", 0.3905, 0.4856, 0.1286], ["O", 0.2257, 0.6836, 0.6009], ["Ti", 0.278, 0.4373, 0.4353], ["Ti", 0.5858, 0.2619, 0.1936], ["O", 0.3189, 0.4678, 0.9869], ["N", 0.2751, 0.2763, 0.4663], ["O", 0.6239, 0.1328, 0.0977], ["Ti", 0.6478, 0.4342, 0.9637], ["Ti", 0.8085, 0.4333, 0.5452], ["O", 0.8959, 0.6152, 0.8747], ["O", 0.059, 0.9633, 0.1175], ["N", 0.2996, 0.7934, 0.4132], ["O", 0.0649, 0.8917, 0.3397], ["N", 0.3771, 0.1039, 0.5866], ["Ti", 0.1423, 0.8126, 0.4781], ["Ti", 0.5386, 0.1074, 0.677], ["Ti", 0.3888, 0.0483, 0.9342], ["Ti", 0.3099, 0.9592, 0.6486], ["O", 0.6254, 0.4211, 0.5318], ["O", 0.0559, 0.5178, 0.0577], ["Ti", 0.8077, 0.9102, 0.7225], ["N", 0.1463, 0.93, 0.5982], ["O", 0.2449, 0.1159, 0.2809], ["Ti", 0.1469, 0.114, 0.1469], ["Ti", 0.856, 0.7197, 0.4647], ["O", 0.2608, 0.0663, 0.0411], ["N", 0.5498, 0.0576, 0.8407], ["Ti", 0.3825, 0.7031, 0.5315], ["N", 0.6428, 0.81, 0.7787], ["N", 0.946, 0.4057, 0.2478], ["O", 0.426, 0.6427, 0.1254], ["O", 0.5505, 0.6318, 0.6311], ["Ti", 0.2728, 0.2514, 0.6416], ["O", 0.0954, 0.5731, 0.7859], ["Ti", 0.7777, 0.4943, 0.2393], ["Ti", 0.5523, 0.6547, 0.7962], ["O", 0.7279, 0.3143, 0.2651], ["O", 0.8287, 0.8402, 0.3472], ["O", 0.0948, 0.6723, 0.2401], ["N", 0.7632, 0.4425, 0.7213], ["Ti", 0.9463, 0.3534, 0.0527], ["Ti", 0.3631, 0.1451, 0.3918], ["O", 0.0967, 0.2529, 0.0568], ["N", 0.8909, 0.038, 0.6385], ["N", 0.7941, 0.4688, 0.0585], ["O", 0.0012, 0.138, 0.2647], ["Ti", 0.921, 0.4776, 0.7787], ["O", 0.6572, 0.6037, 0.9296], ["O", 0.4143, 0.6975, 0.8693], ["O", 0.814, 0.0821, 0.3729], ["N", 0.9733, 0.3449, 0.8729], ["O", 0.849, 0.2178, 0.0509], ["O", 0.4158, 0.2156, 0.9634], ["N", 0.5351, 0.3908, 0.0846], ["O", 0.2387, 0.3129, 0.8225], ["O", 0.7855, 0.7827, 0.5992], ["Ti", 0.8801, 0.2501, 0.3275], ["O", 0.4125, 0.539, 0.4535], ["O", 0.9562, 0.7666, 0.0204], ["Ti", 0.0482, 0.0222, 0.7111], ["Ti", 0.7237, 0.1503, 0.9653], ["Ti", 0.6096, 0.3715, 0.6938], ["N", 0.784, 0.5681, 0.4296], ["O", 0.9566, 0.872, 0.7989], ["O", 0.5825, 0.8634, 0.2171], ["O", 0.447, 0.2828, 0.716], ["O", 0.8369, 0.955, 0.1408], ["O", 0.307, 0.8438, 0.1792], ["Ti", 0.8008, 0.6494, 0.0119], ["Ti", 0.363, 0.7584, 0.0197], ["Ti", 0.0945, 0.5105, 0.2472], ["Ti", 0.7349, 0.8275, 0.195], ["O", 0.46, 0.9013, 0.994], ["N", 0.4306, 0.8398, 0.6362], ["O", 0.7988, 0.6598, 0.1897], ["O", 0.9653, 0.4777, 0.6128], ["N", 0.192, 0.744, 0.0041], ["N", 0.7813, 0.9936, 0.8962], ["O", 0.6072, 0.5218, 0.2796], ["O", 0.4735, 0.2398, 0.3089], ["N", 0.5438, 0.7458, 0.4326], ["Ti", 0.3909, 0.3485, 0.8806], ["Ti", 0.5929, 0.8303, 0.5902], ["Ti", 0.1209, 0.5583, 0.6152], ["Ti", 0.0677, 0.6397, 0.9447], ["N", 0.6538, 0.9937, 0.595], ["O", 0.0321, 0.0653, 0.8904], ["O", 0.6713, 0.2872, 0.8814], ["O", 0.1226, 0.5062, 0.4211], ["N", 0.1227, 0.1736, 0.6925], ["O", 0.0131, 0.6995, 0.5128], ["Ti", 0.4399, 0.8512, 0.3143], ["Ti", 0.6192, 0.9069, 0.9106], ["N", 0.8556, 0.2785, 0.4902], ["O", 0.5242, 0.4657, 0.8234], ["Ti", 0.9391, 0.9351, 0.9663], ["O", 0.2395, 0.4407, 0.615], ["Ti", 0.7751, 0.1145, 0.5401], ["Ti", 0.0979, 0.2284, 0.8637], ["O", 0.2618, 0.4515, 0.2456], ["O", 0.7093, 0.7976, 0.0252], ["O", 0.664, 0.2153, 0.6404], ["O", 0.2916, 0.9971, 0.811]]}, "run_times": ["r²SCAN and HSE06 on the channel's crystal in our DFT code (8 atoms): 8 s on 16 vCPUs (Intel Xeon).", "melt and quench of the insulator on the channel with PET-MAD, 10 runs (280 atoms): 668 to 1,707 s each on 16 vCPUs (AMD EPYC, Intel Xeon).", "r²SCAN relaxation of the stack in our DFT code, 10 runs (376 atoms): 231 to 382 s each on 16 vCPUs (AMD EPYC, Intel Xeon).", "melt, quench and vibrations of the glass with PET-MAD, on its energy's gradient, 6 runs (107 atoms): 3,206 to 3,387 s each on 4 vCPUs (AMD EPYC).", "r²SCAN relaxation of the glass in our DFT code, 6 runs (107 atoms): 161 to 536 s each on 16 vCPUs (AMD EPYC, Intel Xeon).", "levels of the glass in our DFT code, once with HSE06 and twice with dielectric-dependent PBE0, 6 runs (107 atoms): 303 to 820 s each on 16 vCPUs (AMD EPYC, Intel Xeon)."]}